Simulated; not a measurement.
{"formula": "Ti3N2", "space_group": "P-3m1", "property": "plasma frequency and Fermi velocity", "method": {"name": "r²SCAN", "program": "The DFT code and BoltzTraP2 26.3.1", "known_error": "In our tests on 28 metals, its plasma frequencies missed the measured ones by 13% in the median and were mostly too high, most of all in the magnets Fe and FeSn, at 1.7 and 2.6 times the measured."}, "notes": ["BoltzTraP2 interpolated the bands from 362 irreducible k-points. The sums over the Fermi surface are at 300 K, without spin–orbit coupling. The plasma frequency is Drude's, unscreened. All electrons are taken to have one mean free path λ, which isn't calculated. Correlations that make electrons heavier are left out.", "These are the figures of the magnetic order that is given, and can change much with that order."], "caution": "The crystal's structure or ground state is in some doubt; see the notes after the results.", "values": {"plasma_frequency_eV": 3.52, "rms_fermi_velocity_1e5_m_per_s": 2.85, "resistivity_times_mean_free_path_1e-16_ohm_m2": 12.0, "lowest_plasma_frequency_eV": 3.51, "highest_plasma_frequency_eV": 3.53, "resistivity_times_mean_free_path_along_best_axis_1e-16_ohm_m2": 11.8, "resistivity_times_mean_free_path_along_worst_axis_1e-16_ohm_m2": 12.4, "spin_polarisation_of_current_percent": 6}, "structure": {"cell": {"a": 3.011, "c": 7.171}, "sites": [["Ti", "1a", 0, 0, 0], ["Ti", "2d", "1/3", "2/3", 0.326], ["N", "2d", "1/3", "2/3", 0.8268]], "relaxed_in": "r²SCAN", "starting_structure": "a calculated one from the Alexandria database"}, "ground_state": {"method": "r²SCAN", "program": "dft", "energy_above_hull_meV_per_atom": 86, "magnetic_order": "ferromagnetic", "kind_of_order_is_decided_in_this_method": false}, "notes_on_the_results": {"notes": ["The plasma frequency is 3.51 eV in the ab plane and 3.53 along c, with a root mean square of 3.52.", "The resistivity times λ is 11.8 × 10⁻¹⁶ Ω m² in the ab plane and 12.4 along c, with a harmonic mean of 12.0.", "The mean plasma frequency is 2.56 eV for the majority spin and 2.41 eV for the minority spin, which add in squares. In these sums the two spins have 0.32 and 0.33 states per eV and atom, with root-mean-square velocities of 2.96 and 2.74 × 10⁵ m/s. With one relaxation time, the current's spin polarisation is 6%, in favour of the majority spin.", "The remaining notes are on the crystal's structure and ground state.", "Another structure of this formula, one built by analogy with a form of Hf₃N₂, in space group R-3m, lies 76 meV per atom below the crystal.", "The magnetic order is undecided, since a rougher run with opposed spins, which are slight within the atomic spheres, ended near or below parallel spins and wasn't followed up. DFT often gives a metal weak moments that the real one lacks, so this one's may not be real."]}, "run_times": {"this_property": ["r²SCAN single point with band energies (5 atoms, 1,792 k-points, bands at 165 k-points, spin-polarised): 20 s on 4 vCPUs (AMD EPYC).", "r²SCAN single point with band energies, 2 runs (5 atoms, 1,792 k-points, spin-polarised): 7 s (bands at 362 k-points) and 8 s (bands at 320 k-points) on 16 vCPUs (AMD EPYC).", "BoltzTraP2, band interpolation and Boltzmann transport, 2 runs (5 atoms, 7 bands): 5 s (165 irreducible k-points) and 6 s (362 irreducible k-points) on 4 vCPUs (AMD EPYC).", "Together these used 6.1 vCPU-minutes."]}}